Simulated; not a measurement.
{"formula": "BaN2", "space_group": "I4/mmm", "property": "band gap", "method": {"name": "HSE06, without phonons or spin–orbit coupling", "program": "dft", "known_error": "We have no test on such magnets, and in our tests on 44 magnetic insulators of 3d metals HSE06 missed the measured gap by 0.7 eV on average."}, "notes": ["Whether the gap is direct is judged in the zone of the magnetic cell, which is twice as large as the crystal's primitive cell and folds its bands.", "The remaining notes are on the crystal's structure and ground state.", "r²SCAN makes azides too stable beside N₂. So an azide can seem stable though the real one would release energy by giving off N₂."], "caution": "The crystal's structure or ground state is in some doubt; see the notes after the results.", "structure": {"cell": {"a": 4.103, "c": 6.65}, "sites": [["Ba", "2a", 0, 0, 0], ["N", "4e", 0, 0, 0.4065]], "relaxed_in": "r²SCAN", "starting_structure": "a calculated one from the Alexandria database"}, "values": {"band_gap_eV": 0.75, "gap_type": "indirect", "least_direct_gap_eV": 1.57, "sizes_of_the_largest_moments_within_atomic_spheres_μB": {"N": 0.26}}, "ground_state": {"method": "r²SCAN", "program": "dft", "energy_above_hull_meV_per_atom": 0, "band_gap_eV": 0.0, "magnetic_order": "antiferromagnetic"}, "notes_on_the_results": {"notes": ["The structure was relaxed as a metal's, since r²SCAN leaves it no gap.", "The remaining notes are on the crystal's structure and ground state.", "Only some starts reach its moments, and DFT often gives such a metal moments that the real one lacks, so this one's may not be real.", "The ground state's bands, in r²SCAN, touch or overlap only slightly, and that functional can close a real gap."]}, "run_times": {"this_property": ["HSE06 single point with band energies, 2 runs (6 atoms, 128 k-points, spin-polarised): 14 s (bands at 2 k-points) and 17 s (bands at 5 k-points) on 16 vCPUs (AMD EPYC)."]}}